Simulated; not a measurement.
{"formula": "YbHf2Ir3", "space_group": "P4/mmm", "property": "relaxed structure and formation energy", "method": {"name": "r²SCAN", "program": "dft", "known_error": "On alloys and other crystals with few anions or none in our tests, it missed measured formation enthalpies by 0.05 eV per atom and volumes by 1.5% on average. Its competing phases and elements may have used any of our builds. Put on one zero, their energies agreed within 0.13 meV per atom in nine of ten, but about one magnetic run in fifty ended in another state."}, "notes": ["The values with spin–orbit coupling rest on a further run, with no atom moved and the spins started along c. All the others leave it out.", "The hull is built from a list of measured and predicted phases of these elements, in the same method. Most of those were relaxed by a learned potential and then loosely by DFT, which in a few left the potential's cell as it was.", "In our tests the cohesive energies of 22 transition metals missed by 0.4 eV per atom on average, and a compound carries its elements' errors in proportion.", "The states at the Fermi level are averaged over about 0.1 eV.", "A label such as Ir1 counts that element's sites, in the structure's order.", "The formation energy is relative to fcc Yb, hcp Hf and fcc Ir.", "Our list of phases has no other structure of this formula, so none was compared.", "r²SCAN binds trivalent Yb too weakly, by about 0.6 eV for each Yb atom beyond its usual error, and divalent YbCl₂ by 0.4, in our tests against measurement. It also puts Yb's filled 4f levels too high, which narrows the gap of a compound of divalent Yb or closes it."], "caution": "Some of these results are doubtful; see the notes after them.", "values": {"formation_energy_eV_per_atom": -0.941, "energy_above_hull_meV_per_atom": 20, "cohesive_energy_eV_per_atom": 6.96, "band_gap_eV": 0.0, "states_at_fermi_level_per_eV_per_atom": 0.84, "unenhanced_sommerfeld_coefficient_mJ_per_K2_per_mol_of_atoms": 1.98, "density_g_per_cm3": 16.84, "volume_Å3_per_atom": 18.18, "magnetic_order": "antiferromagnetic", "kind_of_order_is_decided_in_this_method": true, "net_moment_μB_per_formula_unit": 0.0, "formation_energy_with_spin_orbit_eV_per_atom": -0.95, "band_gap_with_spin_orbit_eV": 0.0, "states_at_fermi_level_with_spin_orbit_per_eV_per_atom": 1.11, "dimensions_of_bonding": 3, "is_polar": false, "nearest_neighbours_Å": {"Hf–Ir": 2.73, "Yb–Ir": 3.07}, "neighbours": {"Yb": "8 Ir at 3.07 Å, 4 Yb at 3.22 Å and 2 Hf at 3.56 Å", "Hf": "8 Ir (4 at 2.73 and 4 at 2.85 Å), 5 Hf (4 at 3.22 and 1 at 3.43 Å) and 1 Yb at 3.56 Å", "Ir1": "8 Hf at 2.85 Å and 6 Ir at 3.22 Å", "Ir2": "4 Hf at 2.73 Å, 4 Yb at 3.07 Å and 5 Ir at 3.22 Å"}, "lowest_mixture_of_other_formulas": [{"formula": "YbHfIr2", "space_group": "P4/mmm", "share_of_atoms": 0.667, "formation_energy_eV_per_atom": -0.915, "structure_is_by_analogy": true}, {"formula": "HfIr", "space_group": "Cmcm", "share_of_atoms": 0.333, "formation_energy_eV_per_atom": -1.053, "structure_is_by_analogy": true}], "energy_above_that_mixture_meV_per_atom": 20}, "structure": {"cell": {"a": 3.216, "c": 10.552}, "sites": [["Yb", "1a", 0, 0, 0], ["Hf", "2g", 0, 0, 0.3373], ["Ir", "1d", 0.5, 0.5, 0.5], ["Ir", "2h", 0.5, 0.5, 0.1949]], "relaxed_in": "r²SCAN", "before_relaxation": {"source": "a guess, made by putting other elements into another crystal's structure, and relaxing or resizing it with learned potentials", "space_group": "P4/mmm", "cell": {"a": 3.2, "c": 10.558}, "sites": [["Yb", "1a", 0, 0, 0], ["Hf", "2g", 0, 0, 0.3354], ["Ir", "1d", 0.5, 0.5, 0.5], ["Ir", "2h", 0.5, 0.5, 0.1925]]}}, "notes_on_the_results": {"notes": ["DFT reaches this structure both by itself and after a learned potential has taken the relaxation's first steps. No distortion of lower symmetry was looked for, except any that an order of spins or orbitals brings, so the crystal may be unstable against one.", "The relaxed crystal is itself among the listed phases, one built by analogy with a form of CaHf₂Ir₃.", "DFT often gives a metal weak moments that the real one lacks, so this one's may not be real.", "Spin–orbit coupling's change in the states at the Fermi level is so large that it may come from a sharp peak in the density of states, and is then unreliable."]}, "run_times": {"relaxation_and_ground_state": ["The learned potential PET-MAD, first guess at the structure, which DFT may not use (6 atoms): 8 s on 4 vCPUs (Intel Xeon).", "r²SCAN single point, 11 runs: from 11 s (6 atoms, 100 k-points, spin-polarised) to 44 s (6 atoms, 1,024 k-points, spin-polarised) on 4 vCPUs (Intel Xeon), summing to 4.6 min.", "r²SCAN single point, 4 runs (12 atoms, spin-polarised): from 14 s (216 k-points, light settings) to 36 s (512 k-points) on 16 vCPUs (Intel Xeon), summing to 1.8 min.", "r²SCAN relaxation (6 atoms, 324 k-points, spin-polarised, 6 steps): 15 s on 16 vCPUs (Intel Xeon).", "r²SCAN relaxation (6 atoms, 144 k-points, spin-polarised, 4 steps): 32 s on 4 vCPUs (Intel Xeon).", "r²SCAN single point with band energies (12 atoms, 512 k-points, bands at 120 k-points, spin-polarised): 59 s on 16 vCPUs (Intel Xeon).", "r²SCAN single point with density of states (12 atoms, 98 k-points, 784-point k-mesh for the density of states, spin-polarised): 33 s on 16 vCPUs (Intel Xeon).", "r²SCAN+SOC single point with density of states (12 atoms, 98 k-points, 784-point k-mesh for the density of states): 70 s on 16 vCPUs (Intel Xeon).", "Together these used 96 vCPU-minutes."]}}